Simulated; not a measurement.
{"film": "amorphous Ga–Sn oxide (Ga:Sn = 1:1)", "defect": "one added H", "method": "Plane-wave PAW DFT in our DFT code, at the one k-point (¼, ¼, ¼) and at the film's own fixed lattice. r²SCAN found the structures, with the middle of a smooth cutoff at 330 eV in the searches and then at 540 eV. HSE06, DD-PBE0 and HISS are single points at those structures, at 510 eV. DD-PBE0 has 1/ε∞ = 0.279 of exact exchange, by the film's calculated ε∞, and HISS is a double range-separated hybrid. An even number of electrons was relaxed without spin, and then tested for a lower magnetic state in r²SCAN, but in the hybrids only at saddles with a narrow gap. \"HSE06, relaxed\" is no single point, but has each structure converged again in HSE06. At each charge DFT relaxed starting structures about the site, and for a full shell that stayed there a learned potential proposed more. The lowest form at the site was taken, which needn't be the lowest in the cell. Where hops were searched, it then settled, step by step, into any lower minimum that it reaches with its electrons kept, either over less than 0.2 eV or, if that minimum is no hop away, by a way no higher than its lowest hop. Values are for the settled form unless they say otherwise. H was searched throughout one sphere, of radius 3.5 Å about an O, so its forms lie at different places. At +1 it's a hydroxyl. At −1 it was searched as H⁻ on metal, and separately as a hydroxyl beside two electrons that metals trap within 4.2 Å of the H, and a level takes the lower of those in each method unless it says otherwise. That second search mostly began by drawing two metals together as the O between them made way, or by making room for a lone pair on any Sn, Sb or Ge. It had no learned potential, hops or settling, so how fast its form arises is unknown, and charge 0 wasn't started from it. A formation energy has the Fermi level at the conduction edge, counts O from ½O₂ and H from ½H₂ at rest, and has Kumagai and Oba's correction for a charge's images. A level (q/q′) is the Fermi level at which those charges tie. Levels are counted from the same method's conduction edge in the perfect cell, with its atoms at rest, so a negative one is in the gap and a positive one in the band. A hop moves an O or H by over 1.5 Å to another site, or changes what an H is bonded to. It keeps any trapped electrons at every minimum and saddle on its way, and in r²SCAN has a barrier back of at least 0.15 eV. Its barrier is r²SCAN's highest saddle over the start, with no zero-point energy or correction for images. Where it has several, those within 0.1 eV of that one were tested too, and some lower ones, as where its prefactor is large. Its rate adds the waiting time over any of them that lengthens the wait by a quarter or more in some method. An untested one may still be the slowest. A rate is along that one way, and counts no time in any minimum but the start. A hop's end may fall further. A single hop may be undone, so these aren't the activation energies of diffusion. Rates are from harmonic transition-state theory with quantum modes and no thermal expansion, times Skodje and Truhlar's tunnelling factor for a parabolic barrier. A prefactor is one saddle's rate divided by exp(−barrier/kT), so it includes the zero-point energy, which the barrier leaves out. Every method's rate has r²SCAN's prefactor, in which any other mode within 15 cm⁻¹ of zero counts as 15. A site that has no such form, as one that traps nothing, has no value. A hop is a site's lowest of its sort in r²SCAN, even where the defect would sooner ionise. A site has no value where none of that sort was converged, and may have none where its search suggests a lower one, so those that have one needn't be typical. Nor has it one in a method in which the hop is shallow, with a filled level at its start or a counted saddle over the conduction edge or within 0.3 eV of it. Two sites of a cell that give the same values, as where they lead to one form, count once. Each quantity is over the sites that have it in all the methods shown, and a method that lacks over a fifth of its sites isn't shown. Sites are grouped by the metals about the vacant site, the hydroxyl's O or the hydride, and for a level about the O that was taken out.", "film's_making": "The film is modelled by 6 cubic and periodic cells of 154 atoms, with no surface and no hydrogen of their own. They're fully oxidised (Ga at +3, Sn at +4), so no cation dopes them, and they have no carriers. A learned potential cooled each from a melt, at 30 K/ps from 1,900 to 700 K, at no pressure. Its cations began mixed at random, and cells so small can't show whether they would separate. r²SCAN relaxed the cells to zero pressure, though a cube keeps a shear stress, mostly of 1 to 2 GPa, and aged them: it put a vacancy (neutral, and +2) or a proton at each O, or a hydride beside each metal atom, relaxed, undid that and relaxed again, and kept forms that were over 0.04 eV lower with no O–O or metal–metal bond. A wider search can still find lower ones. A sputtered or ALD film isn't made so, and its structure may differ.", "known_errors": {"levels": "A random sample of defects was repeated, across some tens of amorphous oxides of In or Sn with various other cations. At the same structures, 34 r²SCAN levels differed in VASP by 0.03 eV, and 70 formation energies by 0.05 (root mean squares; 2 and 4% of the gap). From each method's conduction edge, 136 levels lay on average 0.53 eV higher in r²SCAN than in the RPA with G₀W₀'s edge, and 0.38 higher in HSE06 (20 and 14% of G₀W₀'s gap). DD-PBE0's and HISS's differed from the RPA's by 2 and 4% of it (root mean squares), though their gaps are 19 and 23% wider. None of those was a one-electron level, or that of a hydroxyl's own search. At 16 sites in ten oxides with other cations than In, Ga and Zn, about 50% more starts were added to r²SCAN's search for a hydroxyl at −1. Fourteen kept their energy within 0.05 eV. One came out 0.09 eV higher, and one 0.74 lower, which lowers its level by about a third of r²SCAN's gap. The following tests are of the same methods in amorphous In–Ga–Zn oxides. At 34 sites r²SCAN's search was repeated with twice the effort and another seed. Of their 60 forms, 49 kept their energy within 0.05 eV. Seven came out lower, by up to 0.4 eV (about 30% of r²SCAN's gap), and four higher, by up to 0.75. Forms in five compositions were relaxed again in cells eight times as large, in r²SCAN at the lower cutoff and with no new search. Some bare vacancies then gave their electrons to the band, and fell by 0.4 to 1.5 eV (30% of r²SCAN's gap or more), so the small cell can hold forms that a film wouldn't. They were all three neutral ones whose filled level lay within 0.3 eV of the conduction edge, three of 13 from there to 0.7, and seven of nine at +1 within 0.6, but none of 13 deeper forms. With electrons kept at the defect, 39 levels moved by 0.05 eV (root mean square; 4% of that gap), and 81 formation energies by 0.06, but 20 others, in which more than five atoms move over 0.5 Å, by 0.18 (15%). Those tests were made before the hydroxyl was searched at −1. With about twice the starts its energy stayed within 0.05 eV at 17 of 24 sites, fell at six, by up to 0.3 eV (about 25% of r²SCAN's gap), and rose at one, by 0.4. A site then also starts from the whole cell's other minima, which lowered about one in eight, by a median of 0.3 eV and up to 1.2. Others may be missed by as much. In cells eight times as large, 20 forms with two electrons trapped beside one H were relaxed again too. Five of the nine whose filled level lay over r²SCAN's conduction edge or within 0.3 eV of it gave them to the band, but none of 11 deeper ones. With their electrons kept, their levels moved by 0.05 eV (root mean square; 3% of r²SCAN's gap). With the hydroxyl, 13 r²SCAN levels differed in VASP by 0.02 eV (2% of the gap), and 11 lay on average 0.57 eV over the RPA's, HSE06's 0.36 over, DD-PBE0's 0.04 under and HISS's 0.06 over (19, 12, 1 and 2% of G₀W₀'s gap). The correction for images puts its whole charge at the H, which by a model of two point charges lowers its level by about 0.02 eV.", "hops": "A random sample of defects was repeated, across some tens of amorphous oxides of In or Sn with various other cations. At the same structures, 55 r²SCAN barriers differed in VASP by 0.04 eV (root mean square; 5% of their mean). Against the RPA at the same structures, 227 barriers differed by 14% of their mean in r²SCAN, 8% in HSE06, 7% in DD-PBE0 and 18% in HISS (root mean squares). On average r²SCAN's were 7% lower, and HISS's 7% higher. The following tests are of the same methods in amorphous In–Ga–Zn oxides, and not in this film. At 34 sites r²SCAN's search was repeated with twice the effort and another seed. Of their 50 lowest barriers, 37 stayed within 0.05 eV. The rest moved by a median of 24%, and three several-fold, mostly as the defect began in another form. At the full cutoff and with opposite finite differences, 12 hops' r²SCAN prefactors moved by 0.08 of a decade (root mean square; 20%), but the harmonic approximation itself wasn't tested. Converged again in cells eight times as large, in r²SCAN at the lower cutoff, 61 barriers moved by 0.10 eV (root mean square; 12% of their mean), and most where the defect rearranges the film widely. Nine more had saddles whose filled level lay over r²SCAN's conduction edge or within 0.3 eV of it, and at least four of those ionised. Even with their electrons kept at the defect, the nine fell by 25% on average (17% in HSE06 at those structures), and two by over 75%. "}, "lab_check": {"levels": "Nothing that this method gives for defects in this film has been checked against measurements. Against six measured amorphous oxides with Sn or Mg, HSE06's gaps were on average 31% too narrow, and HISS's and DD-PBE0's 12 and 15% off (root mean squares). What follows is of the same method in oxides of In, Ga and Zn alone. We found no measured thermodynamic level or formation energy of this defect in an amorphous film, so those and their trends with composition are unchecked. r²SCAN and HSE06 make H a shallow donor in crystalline ZnO, In₂O₃ and β-Ga₂O₃, as H or muonium is observed to be, while DD-PBE0 and HISS put its (+1/−1) level 0.3 eV under β-Ga₂O₃'s conduction edge. In dense amorphous InGaZnO₄ each method makes the lowest H⁺ stabler than the lowest H⁻ up to the conduction edge, in all eight cells, and in HSE06 no neutral atom was stable at any of 58 sites, as measured carriers and muons imply. A hydroxyl beside two trapped electrons, which was searched after that check, is stabler than the cell's lowest H⁺ at the edge in one of them in DD-PBE0 and HISS, and in none in r²SCAN or HSE06. With no bar set, H⁻'s filled level there (at the 50 or so sites where it stood out from the valence band) was on average 27% shallower in HSE06 than a measured state that grows with H but may be OH's, and 3 to 6% deeper in HISS and DD-PBE0. Five of hydrogen's harmonic wavenumbers in crystalline ZnO and In₂O₃ were 5.3% from measured ones in r²SCAN (root mean square, with the stretches' anharmonicity taken out), which just misses our bar of 5%. HSE06's gap of amorphous InGaZnO₄ is 21% under measured ones, and DD-PBE0's and HISS's are 8 to 9% over.", "hops": "Nothing that this method gives for defects in this film has been checked against measurements. Against six measured amorphous oxides with Sn or Mg, HSE06's gaps were on average 31% too narrow, and HISS's and DD-PBE0's 12 and 15% off (root mean squares). What follows is of the same method in oxides of In, Ga and Zn alone. We found no measurement of single hops in a film, or of H⁻'s, so only H⁺'s long-range diffusion was tested. For H⁺ in crystalline In₂O₃, HSE06's diffusivity at 450 °C was 6 times the measured one, within our bar of 30 times, but its activation energy was 44% (0.21 eV) too high, which misses our bar of 25%. In amorphous InGaZnO₄, HSE06's diffusivity (a geometric mean of eight cells) was off from four measured ones by a factor of 12 (from the logarithms' root mean square), within the bar of 30, being about 12 times too low at 100 °C and 19 times too high at 400. Its activation energy was 54% (0.44 eV) over the slope through those four, which misses the bar of 25%, and the other methods' were 46 to 68% over. The search was widened after the first comparison, in which HSE06 had a factor of 14 and 61%. The four are from one study, by way of a later paper's figure, of films rich in H whose ratio we took to be 1:1:1, and don't lie on one line: deuterium's slope up to 200 °C is 0.89 eV, and H's from 300 °C is 1.29. In crystalline ZnO, where we set no bar as measured slopes disagree, HSE06's diffusivity at 300 °C was about 85 times two measured ones, which traps may lower. Models of films' anneals and transistors' drift that were built on like calculations have missed their tests against measurements."}, "density_g/cm³": 5.95, "sites": "12 in 6 cells, each chosen at random, apart from its cell's others", "mean_gap_eV": {"r²SCAN": 1.58, "HSE06": 2.63, "DD-PBE0": 3.62, "HISS": 3.63, "HSE06, relaxed": 2.71}, "sites_that_trap_no_further_electrons_in_r²SCAN,_which_alone_searched_them": 0, "other_sites_by_their_stable_charge_at_the_conduction_edge,_before_any_hop": {"r²SCAN": {"+1": 12}, "HSE06": {"+1": 12}, "DD-PBE0": {"+1": 8, "−1": 4}, "HISS": {"+1": 9, "−1": 3}, "HSE06, relaxed": {"+1": 11}}, "sites_whose_lowest_way_out_found_in_r²SCAN_is_to_ionise,_by_charge": {"−1": 5}, "the level (+1/−1) from the conduction edge, in eV": {"sites": 11, "mean": {"r²SCAN": 0.64, "HSE06": 0.45, "DD-PBE0": 0.05, "HISS": 0.15, "HSE06, relaxed": 0.39}, "standard_deviation": {"r²SCAN": 0.18, "HSE06": 0.17, "DD-PBE0": 0.17, "HISS": 0.17, "HSE06, relaxed": 0.16}, "least": {"r²SCAN": 0.29, "HSE06": 0.1, "DD-PBE0": -0.31, "HISS": -0.21, "HSE06, relaxed": 0.06}, "most": {"r²SCAN": 0.9, "HSE06": 0.65, "DD-PBE0": 0.25, "HISS": 0.36, "HSE06, relaxed": 0.6}, "note": "At 5 of those 11 sites it rests on a form that is shallow in r²SCAN, with a filled level over the conduction edge or within 0.3 eV of it, and half or more of such forms ionised in a larger cell of an In–Ga–Zn oxide."}, "the level (+1/−1) from the conduction edge once each charge has made the most downhill of its lowest few hops, if any, in eV": {"sites": 11, "mean": {"r²SCAN": 0.63, "HSE06": 0.44, "DD-PBE0": 0.03, "HISS": 0.13, "HSE06, relaxed": 0.37}, "standard_deviation": {"r²SCAN": 0.18, "HSE06": 0.17, "DD-PBE0": 0.18, "HISS": 0.19, "HSE06, relaxed": 0.17}, "least": {"r²SCAN": 0.29, "HSE06": 0.1, "DD-PBE0": -0.31, "HISS": -0.21, "HSE06, relaxed": 0.06}, "most": {"r²SCAN": 0.92, "HSE06": 0.7, "DD-PBE0": 0.3, "HISS": 0.4, "HSE06, relaxed": 0.65}, "note": "At 5 of those 11 sites it rests on a form that is shallow in r²SCAN, with a filled level over the conduction edge or within 0.3 eV of it, and half or more of such forms ionised in a larger cell of an In–Ga–Zn oxide."}, "the formation energy at charge +1, in eV": {"sites": 11, "mean": {"r²SCAN": -1.03, "HSE06": -0.9, "DD-PBE0": -0.5, "HISS": -0.6, "HSE06, relaxed": -0.83}, "standard_deviation": {"r²SCAN": 0.19, "HSE06": 0.19, "DD-PBE0": 0.2, "HISS": 0.21, "HSE06, relaxed": 0.2}, "least": {"r²SCAN": -1.33, "HSE06": -1.24, "DD-PBE0": -0.86, "HISS": -1.08, "HSE06, relaxed": -1.12}, "most": {"r²SCAN": -0.74, "HSE06": -0.62, "DD-PBE0": -0.23, "HISS": -0.34, "HSE06, relaxed": -0.48}}, "the formation energy at charge −1, in eV": {"sites": 12, "mean": {"r²SCAN": 0.28, "HSE06": 0.02, "DD-PBE0": -0.38, "HISS": -0.28, "HSE06, relaxed": -0.03}, "standard_deviation": {"r²SCAN": 0.44, "HSE06": 0.41, "DD-PBE0": 0.41, "HISS": 0.4, "HSE06, relaxed": 0.4}, "least": {"r²SCAN": -0.75, "HSE06": -0.96, "DD-PBE0": -1.37, "HISS": -1.23, "HSE06, relaxed": -1.0}, "most": {"r²SCAN": 0.89, "HSE06": 0.66, "DD-PBE0": 0.26, "HISS": 0.24, "HSE06, relaxed": 0.58}, "note": "At 6 of those 12 sites it rests on a form that is shallow in r²SCAN, with a filled level over the conduction edge or within 0.3 eV of it, and half or more of such forms ionised in a larger cell of an In–Ga–Zn oxide."}, "the highest filled Kohn–Sham level with over 8% on H, where that is near or over the valence edge, at charge −1, from the conduction edge, in eV": {"sites": 8, "mean": {"r²SCAN": -1.11, "HSE06": -1.98, "DD-PBE0": -2.93, "HISS": -2.82, "HSE06, relaxed": -2.05}, "standard_deviation": {"r²SCAN": 0.22, "HSE06": 0.23, "DD-PBE0": 0.24, "HISS": 0.26, "HSE06, relaxed": 0.25}, "least": {"r²SCAN": -1.41, "HSE06": -2.28, "DD-PBE0": -3.26, "HISS": -3.19, "HSE06, relaxed": -2.38}, "most": {"r²SCAN": -0.82, "HSE06": -1.64, "DD-PBE0": -2.59, "HISS": -2.45, "HSE06, relaxed": -1.68}, "note": "It leaves out any site whose level is buried in the valence band in one of these methods, and so may be too shallow."}, "the trapped electrons' Kohn–Sham level, where it's the highest filled one, at charge −1, from the conduction edge, in eV": {"sites": 12, "mean": {"r²SCAN": -0.3, "HSE06": -0.87, "DD-PBE0": -1.74, "HISS": -1.39, "HSE06, relaxed": -1.04}, "standard_deviation": {"r²SCAN": 0.36, "HSE06": 0.43, "DD-PBE0": 0.46, "HISS": 0.53, "HSE06, relaxed": 0.35}, "least": {"r²SCAN": -0.93, "HSE06": -1.58, "DD-PBE0": -2.48, "HISS": -2.26, "HSE06, relaxed": -1.64}, "most": {"r²SCAN": 0.28, "HSE06": -0.11, "DD-PBE0": -0.91, "HISS": -0.45, "HSE06, relaxed": -0.51}, "note": "It leaves out any site whose level is buried in the valence band in one of these methods, and so may be too shallow. At 6 of those 12 sites it rests on a form that is shallow in r²SCAN, with a filled level over the conduction edge or within 0.3 eV of it, and half or more of such forms ionised in a larger cell of an In–Ga–Zn oxide."}, "the level (+1/−1) from the conduction edge with H⁻ alone at −1, in eV": {"sites": 11, "mean": {"r²SCAN": 1.21, "HSE06": 1.05, "DD-PBE0": 0.63, "HISS": 0.67, "HSE06, relaxed": 0.99}, "standard_deviation": {"r²SCAN": 0.21, "HSE06": 0.22, "DD-PBE0": 0.22, "HISS": 0.24, "HSE06, relaxed": 0.22}, "least": {"r²SCAN": 0.82, "HSE06": 0.66, "DD-PBE0": 0.24, "HISS": 0.29, "HSE06, relaxed": 0.57}, "most": {"r²SCAN": 1.54, "HSE06": 1.47, "DD-PBE0": 1.08, "HISS": 1.21, "HSE06, relaxed": 1.39}}, "the formation energy at charge −1 with H⁻ alone, in eV": {"sites": 12, "mean": {"r²SCAN": 1.38, "HSE06": 1.21, "DD-PBE0": 0.77, "HISS": 0.73, "HSE06, relaxed": 1.15}, "standard_deviation": {"r²SCAN": 0.36, "HSE06": 0.35, "DD-PBE0": 0.35, "HISS": 0.36, "HSE06, relaxed": 0.35}, "least": {"r²SCAN": 0.77, "HSE06": 0.63, "DD-PBE0": 0.2, "HISS": 0.24, "HSE06, relaxed": 0.58}, "most": {"r²SCAN": 1.86, "HSE06": 1.7, "DD-PBE0": 1.29, "HISS": 1.35, "HSE06, relaxed": 1.67}}, "the energy at charge −1 of the hydroxyl beside trapped electrons, over H⁻'s, in eV": {"sites": 12, "mean": {"r²SCAN": -1.1, "HSE06": -1.18, "DD-PBE0": -1.14, "HISS": -1.0, "HSE06, relaxed": -1.19}, "standard_deviation": {"r²SCAN": 0.46, "HSE06": 0.45, "DD-PBE0": 0.46, "HISS": 0.48, "HSE06, relaxed": 0.44}, "least": {"r²SCAN": -1.52, "HSE06": -1.64, "DD-PBE0": -1.67, "HISS": -1.8, "HSE06, relaxed": -1.66}, "most": {"r²SCAN": -0.02, "HSE06": -0.04, "DD-PBE0": 0.01, "HISS": 0.16, "HSE06, relaxed": -0.09}, "note": "At 6 of those 12 sites it rests on a form that is shallow in r²SCAN, with a filled level over the conduction edge or within 0.3 eV of it, and half or more of such forms ionised in a larger cell of an In–Ga–Zn oxide."}, "the barrier of the lowest hop found at charge +1 (the proton moves to another O), in eV": {"sites": 10, "mean": {"r²SCAN": 0.6, "HSE06": 0.63, "DD-PBE0": 0.65, "HISS": 0.71, "HSE06, relaxed": 0.63}, "standard_deviation": {"r²SCAN": 0.18, "HSE06": 0.22, "DD-PBE0": 0.23, "HISS": 0.27, "HSE06, relaxed": 0.23}, "least": {"r²SCAN": 0.31, "HSE06": 0.26, "DD-PBE0": 0.28, "HISS": 0.3, "HSE06, relaxed": 0.26}, "most": {"r²SCAN": 0.92, "HSE06": 0.99, "DD-PBE0": 1.03, "HISS": 1.14, "HSE06, relaxed": 1.0}}, "log10 of the rate per second of the lowest hop found at charge +1 (the proton moves to another O), at 100 °C": {"sites": 10, "mean": {"r²SCAN": 6.1, "HSE06": 5.8, "DD-PBE0": 5.5, "HISS": 4.7, "HSE06, relaxed": 5.8}, "standard_deviation": {"r²SCAN": 2.2, "HSE06": 2.6, "DD-PBE0": 2.7, "HISS": 3.1, "HSE06, relaxed": 2.7}}, "log10 of the rate per second of the lowest hop found at charge +1 (the proton moves to another O), at 250 °C": {"sites": 10, "mean": {"r²SCAN": 8.1, "HSE06": 7.8, "DD-PBE0": 7.6, "HISS": 7.0, "HSE06, relaxed": 7.8}, "standard_deviation": {"r²SCAN": 1.5, "HSE06": 1.8, "DD-PBE0": 1.8, "HISS": 2.1, "HSE06, relaxed": 1.8}}, "log10 of the rate per second of the lowest hop found at charge +1 (the proton moves to another O), at 400 °C": {"sites": 10, "mean": {"r²SCAN": 9.2, "HSE06": 9.0, "DD-PBE0": 8.8, "HISS": 8.4, "HSE06, relaxed": 8.9}, "standard_deviation": {"r²SCAN": 1.2, "HSE06": 1.3, "DD-PBE0": 1.4, "HISS": 1.6, "HSE06, relaxed": 1.4}}, "the barrier of the lowest hop found at charge −1 (H moves among the metals), in eV": {"sites": 8, "mean": {"r²SCAN": 1.12, "HSE06": 1.16, "DD-PBE0": 1.19, "HISS": 1.32, "HSE06, relaxed": 1.16}, "standard_deviation": {"r²SCAN": 0.57, "HSE06": 0.62, "DD-PBE0": 0.64, "HISS": 0.69, "HSE06, relaxed": 0.62}, "least": {"r²SCAN": 0.23, "HSE06": 0.25, "DD-PBE0": 0.26, "HISS": 0.33, "HSE06, relaxed": 0.25}, "most": {"r²SCAN": 1.98, "HSE06": 2.04, "DD-PBE0": 2.06, "HISS": 2.18, "HSE06, relaxed": 2.03}, "note": "In r²SCAN the defect would probably ionise first at 1 of them."}, "log10 of the rate per second of the lowest hop found at charge −1 (H moves among the metals), at 100 °C": {"sites": 8, "mean": {"r²SCAN": -2.1, "HSE06": -2.8, "DD-PBE0": -3.1, "HISS": -4.8, "HSE06, relaxed": -2.8}, "standard_deviation": {"r²SCAN": 7.7, "HSE06": 8.4, "DD-PBE0": 8.6, "HISS": 9.3, "HSE06, relaxed": 8.4}}, "log10 of the rate per second of the lowest hop found at charge −1 (H moves among the metals), at 250 °C": {"sites": 8, "mean": {"r²SCAN": 2.1, "HSE06": 1.7, "DD-PBE0": 1.4, "HISS": 0.2, "HSE06, relaxed": 1.7}, "standard_deviation": {"r²SCAN": 5.5, "HSE06": 6.0, "DD-PBE0": 6.1, "HISS": 6.6, "HSE06, relaxed": 6.0}}, "log10 of the rate per second of the lowest hop found at charge −1 (H moves among the metals), at 400 °C": {"sites": 8, "mean": {"r²SCAN": 4.5, "HSE06": 4.1, "DD-PBE0": 3.9, "HISS": 3.0, "HSE06, relaxed": 4.1}, "standard_deviation": {"r²SCAN": 4.3, "HSE06": 4.7, "DD-PBE0": 4.8, "HISS": 5.2, "HSE06, relaxed": 4.7}}, "the barrier of the lowest hop found at charge −1 (from H on metal to a hydroxyl), in eV": {"sites": 5, "mean": {"r²SCAN": 0.52, "HSE06": 0.62, "DD-PBE0": 0.67, "HISS": 0.86, "HSE06, relaxed": 0.61}, "standard_deviation": {"r²SCAN": 0.3, "HSE06": 0.24, "DD-PBE0": 0.25, "HISS": 0.3, "HSE06, relaxed": 0.26}, "least": {"r²SCAN": 0.22, "HSE06": 0.4, "DD-PBE0": 0.43, "HISS": 0.52, "HSE06, relaxed": 0.35}, "most": {"r²SCAN": 0.97, "HSE06": 1.0, "DD-PBE0": 1.04, "HISS": 1.21, "HSE06, relaxed": 1.0}}, "log10 of the rate per second of the lowest hop found at charge −1 (from H on metal to a hydroxyl), at 100 °C": {"sites": 4, "mean": {"r²SCAN": 6.7, "HSE06": 5.5, "DD-PBE0": 4.9, "HISS": 2.1, "HSE06, relaxed": 5.6}, "standard_deviation": {"r²SCAN": 3.9, "HSE06": 3.2, "DD-PBE0": 3.1, "HISS": 3.5, "HSE06, relaxed": 3.2}}, "log10 of the rate per second of the lowest hop found at charge −1 (from H on metal to a hydroxyl), at 250 °C": {"sites": 4, "mean": {"r²SCAN": 8.4, "HSE06": 7.7, "DD-PBE0": 7.2, "HISS": 5.3, "HSE06, relaxed": 7.7}, "standard_deviation": {"r²SCAN": 2.8, "HSE06": 2.4, "DD-PBE0": 2.3, "HISS": 2.5, "HSE06, relaxed": 2.4}, "note": "At 1 of the 12 sites the hop is too fast for the theory in some method, and the mean takes its formula's rate all the same, up to kT/h."}, "log10 of the rate per second of the lowest hop found at charge −1 (from H on metal to a hydroxyl), at 400 °C": {"sites": 4, "mean": {"r²SCAN": 9.4, "HSE06": 8.9, "DD-PBE0": 8.6, "HISS": 7.1, "HSE06, relaxed": 8.9}, "standard_deviation": {"r²SCAN": 2.2, "HSE06": 1.9, "DD-PBE0": 1.8, "HISS": 2.0, "HSE06, relaxed": 1.9}, "note": "At 1 of the 12 sites the hop is too fast for the theory in some method, and the mean takes its formula's rate all the same, up to kT/h."}}